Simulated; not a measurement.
{"material": "Hf₂Cu on ZnO(0001)", "family": "contacts to zinc oxide and gallium oxide", "design": {"semiconductor": "ZnO", "face": "(0001)", "contact": "Hf2Cu"}, "name": "Hf₂Cu on ZnO(0001)", "semiconductor": "ZnO", "semiconductor_face": "(0001)", "contact": "Hf2Cu", "contact_structure": "relaxed from COD 1524980", "contact_space_group": "I4/mmm", "spin": "none, so any magnetic order is left out", "terminating_element": null, "segregated_element": null, "method": "Periodic cells of alternating semiconductor and contact, each with two interfaces and its own orientation of the contact, which takes the strain. The learned potential PET-MAD chose each cell's endings and arrangement. Our DFT code then relaxed all but the semiconductor's middle in r²SCAN (PAW, 480 eV). A barrier joins r²SCAN's Fermi level to the bulk's HSE06 band edges through the electrostatic potential in that middle, with spin–orbit coupling in the valence edge. It is the named face's, and the interface energy is the mean of that face's and the opposite one's. The interface energy is against the bulk semiconductor and the strained contact, whose strain energy is the learned potential's, at the chemical potentials given, which are in the middle of any range that is left free, and against the pure element for any added atoms. That with no reservoir has each cell at the potentials that favour it least, of those that the two crystals allow. A relaxation has settled once its forces are under 0.12 eV/Å and the next step promises under 0.03 eV, or once they are under 0.35 eV/Å and two steps have gained under 0.03 eV.", "check_against_measurements": {"summary": "This method failed its comparison with measurements on such contacts. Against published electron barriers of 28 contacts on ZnO and β-Ga₂O₃, it was 0.57 eV off (root mean square), and 0.28 eV too low on average. The difference between two contacts was 0.75 eV off, which is worse than the 0.25 eV of predicting none, as it makes barriers vary with the metal far more than measured ones do. Compounds and interface energies are unchecked. That comparison came before the search was made to favour stoichiometric faces, and a rerun of most of its cases was still worse than predicting none. The calculated gaps of ZnO and β-Ga₂O₃ are only 2.50 and 4.19 eV, against a measured 3.35 (as quoted in Allen's thesis, University of Canterbury, 2008) and 4.88 (as quoted by Mock et al., Physical Review B 96, 245205, 2017), so hole barriers are probably too low. So these values are this method's, and aren't known to be a real contact's.", "properties": {}}, "notes": ["on this polar face the barrier is rough, as the potential's slope in the semiconductor's middle is followed in a straight line to the face", "every interface is clean and at 0 K; the search lets the outer 3 to 4 Å of each crystal mix, which for a reactive metal can take up most or all of the contact, as that may be only 11 Å thick", "the search is short and can miss the lowest arrangement, and the barriers have no image lowering or band bending", "the k-mesh is shifted to leave out the zone's centre, so states at a band's very edge aren't sampled; a negative barrier means that the Fermi level lies in the band, and its size is rough", "VASP supplied the band edges' small steps from the k-mesh to the true extrema, and the spin–orbit shift", "in choosing the cells, any more or less O than a stoichiometric face has was priced at whichever end of the semiconductor's range of chemical potentials favours it least", "the search could add or remove outer atoms, so the element that meets the contact needn't be the one that usually ends this face"], "caution": "Some of these results are doubtful; see the notes after them.", "electron_barrier_eV": -0.05, "hole_barrier_eV": 2.55, "hse06_band_gap_eV": 2.5, "interface_energy_J_per_m2": -4.58, "interface_energy_with_no_reservoir_J_per_m2": -2.67, "values_are": "means over the cells", "cells_without_a_result": 0, "barrier_standard_error_eV": 0.27, "barrier_standard_error_is": "from the 0.27 eV by which such a contact's cells usually scatter", "chemical_potentials_against_the_elements_eV": {"Zn": -1.64, "O": -1.64, "Hf": -0.12, "Cu": -0.23}, "cells": [{"contact_face": "(101)", "contact_strains_percent": [2.5, -3.1], "area_angstrom2": 72.7, "formula": "Cu16Hf40O74Zn64", "electron_barrier_eV": -0.05, "hole_barrier_eV": 2.55, "interface_energy_J_per_m2": -4.58, "rough_electron_barrier_at_the_opposite_face_eV": -0.33, "depth_of_the_deepest_atom_whose_bonding_differs_from_the_bulks_angstrom": 5.4, "k_mesh": [4, 2, 1], "largest_force_eV_per_angstrom": 0.115, "relaxation_settled": true, "thickest_mixed_layer_angstrom": 3.2, "contact_atoms": 56, "contact_atoms_over_3.6_angstrom_from_the_semiconductors": 26, "structure_from_the_learned_potential": {"lattice_angstrom": [[6.478, 0.0, 0.0], [0.0, 11.219, 0.0], [2.735, 0.892, 36.491]], "species": ["Hf", "Hf", "Hf", "Hf", "Cu", "Cu", "Cu", "Cu", "O", "O", "Hf", "O", "Zn", "Hf", "Hf", "Hf", "O", "O", "Hf", "Hf", "O", "O", "O", "O", "Zn", "Hf", "Zn", "Zn", "Zn", "Zn", "Zn", "Zn", "O", "O", "O", "O", "O", "O", "O", "O", "Zn", "Zn", "Zn", "Zn", "Zn", "Zn", "Zn", "Zn", "O", "O", "O", "O", "O", "O", "O", "O", "Zn", "Zn", "Zn", "Zn", "Zn", "Zn", "Zn", "Zn", "O", "O", "O", "O", "O", "O", "O", "O", "Zn", "Zn", "Zn", "Zn", "Zn", "Zn", "Zn", "Zn", "O", "O", "O", "O", "O", "O", "O", "O", "Zn", "Zn", "Zn", "Zn", "Zn", "Zn", "Zn", "Zn", "O", "O", "O", "O", "O", "O", "O", "O", "Zn", "Zn", "Zn", "Zn", "Zn", "Zn", "Zn", "Zn", "O", "O", "O", "O", "O", "O", "O", "O", "Zn", "Zn", "Zn", "Zn", "Zn", "Zn", "Zn", "Zn", "Zn", "Zn", "Zn", "Zn", "Zn", "Zn", "Zn", "O", "O", "O", "Zn", "O", "Hf", "O", "O", "O", "O", "Hf", "Hf", "O", "O", "O", "O", "O", "Hf", "O", "Hf", "O", "Hf", "Hf", "Hf", "Hf", "O", "O", "Cu", "Cu", "Cu", "Cu", "Hf", "Hf", "Hf", "Hf", "Hf", "Hf", "Hf", "Hf", "Cu", "Cu", "Cu", "Cu", "Hf", "Hf", "Hf", "Hf", "Hf", "Hf", "Hf", "Hf", "Cu", "Cu", "Cu", "Cu", "Hf", "Hf", "Hf", "Hf"], "cartesian_positions_angstrom": [[6.368, 8.925, -15.148], [3.148, 9.023, -15.051], [1.504, 3.365, -14.889], [4.776, 3.348, -14.868], [6.34, 5.8, -14.595], [3.135, 5.671, -14.573], [4.793, 11.164, -14.363], [1.456, 11.107, -14.333], [3.153, 8.528, -13.054], [4.707, 2.894, -12.761], [1.427, 7.582, -12.73], [1.617, 3.012, -12.757], [6.243, 9.997, -12.722], [4.836, 7.536, -12.644], [6.407, 1.522, -12.684], [3.065, 1.206, -12.468], [1.776, 5.588, -12.771], [4.685, 5.514, -12.822], [-0.009, 4.513, -12.101], [3.206, 4.304, -12.011], [1.326, 1.016, -11.203], [3.352, 10.819, -11.162], [1.614, 8.278, -10.766], [4.743, 8.106, -10.701], [5.106, 10.162, -10.465], [1.581, 10.289, -10.472], [6.42, 6.956, -10.17], [0.016, 2.518, -10.028], [3.198, 6.91, -10.051], [3.365, 2.505, -9.922], [4.906, 4.7, -9.826], [1.604, 4.717, -9.816], [1.61, 10.312, -8.451], [4.868, 10.268, -8.423], [6.471, 7.461, -8.25], [0.033, 1.885, -8.175], [3.265, 1.865, -8.104], [3.214, 7.466, -8.161], [4.868, 4.676, -7.892], [1.617, 4.673, -7.875], [6.417, 11.212, -7.619], [3.302, 11.175, -7.617], [4.852, 8.429, -7.634], [1.592, 8.392, -7.584], [1.637, 2.763, -7.403], [4.902, 2.769, -7.402], [0.004, 5.681, -7.381], [3.242, 5.655, -7.366], [-0.002, -0.023, -5.656], [3.238, 11.187, -5.652], [1.624, 2.772, -5.471], [6.478, 5.642, -5.448], [4.866, 2.772, -5.473], [3.24, 5.638, -5.434], [1.61, 8.444, -5.624], [4.857, 8.435, -5.64], [4.858, 10.275, -4.915], [1.616, 10.292, -4.914], [6.484, 1.815, -4.878], [4.861, 4.666, -4.874], [3.244, 1.813, -4.883], [1.618, 4.665, -4.876], [6.466, 7.532, -4.894], [3.24, 7.533, -4.9], [4.858, 10.284, -2.929], [1.619, 10.284, -2.929], [6.478, 1.87, -2.929], [4.858, 4.675, -2.929], [3.239, 1.87, -2.929], [1.619, 4.675, -2.929], [6.478, 7.48, -2.929], [3.239, 7.48, -2.929], [0.0, 0.0, -2.296], [3.239, 11.219, -2.296], [1.619, 2.805, -2.296], [6.478, 5.61, -2.296], [4.858, 2.805, -2.296], [3.239, 5.61, -2.296], [1.619, 8.415, -2.296], [4.858, 8.415, -2.296], [0.0, 0.0, -0.316], [3.239, 11.219, -0.316], [1.619, 2.805, -0.316], [6.478, 5.61, -0.316], [4.858, 2.805, -0.316], [3.239, 5.61, -0.316], [1.619, 8.415, -0.316], [4.858, 8.415, -0.316], [4.858, 10.284, 0.316], [1.619, 10.284, 0.316], [6.478, 1.87, 0.316], [4.858, 4.675, 0.316], [3.239, 1.87, 0.316], [1.619, 4.675, 0.316], [6.478, 7.48, 0.316], [3.239, 7.48, 0.316], [4.858, 10.284, 2.296], [1.619, 10.284, 2.296], [6.478, 1.87, 2.296], [4.858, 4.675, 2.296], [3.239, 1.87, 2.296], [1.619, 4.675, 2.296], [6.478, 7.48, 2.296], [3.239, 7.48, 2.296], [0.0, 0.0, 2.929], [3.239, 11.219, 2.929], [1.619, 2.805, 2.929], [6.478, 5.61, 2.929], [4.858, 2.805, 2.929], [3.239, 5.61, 2.929], [1.619, 8.415, 2.929], [4.858, 8.415, 2.929], [-0.07, 0.018, 4.905], [3.133, 11.215, 4.929], [1.705, 2.807, 4.92], [6.498, 5.585, 4.943], [4.926, 2.78, 4.93], [3.353, 5.638, 4.892], [1.543, 8.366, 4.938], [4.825, 8.453, 4.921], [4.756, 10.325, 5.524], [1.511, 10.24, 5.554], [6.569, 1.875, 5.52], [4.933, 4.613, 5.729], [3.304, 1.858, 5.581], [1.704, 4.701, 5.455], [6.396, 7.434, 5.603], [3.216, 7.489, 5.54], [5.841, 9.384, 7.612], [3.094, 4.529, 7.518], [5.194, 2.76, 8.064], [6.911, 4.588, 7.789], [7.27, 11.173, 7.975], [3.951, 11.034, 8.065], [1.985, 2.544, 8.518], [6.866, 1.762, 7.552], [3.593, 1.701, 7.605], [3.055, 7.592, 7.507], [2.203, 9.226, 8.009], [5.842, 7.48, 7.583], [4.385, 7.133, 8.935], [3.855, 5.186, 9.33], [2.524, 7.164, 10.06], [6.747, 0.264, 10.196], [6.18, 6.201, 10.156], [1.924, 5.242, 10.329], [2.099, 10.728, 10.707], [0.576, 3.987, 11.207], [4.008, 11.299, 10.297], [2.172, 1.693, 10.396], [5.195, 2.593, 10.278], [4.687, 8.439, 10.588], [5.112, 4.591, 10.93], [0.92, 9.002, 11.209], [5.474, 10.296, 11.179], [3.168, 3.943, 11.461], [0.455, 1.995, 11.486], [3.814, 1.876, 11.64], [2.848, 7.866, 11.957], [6.112, 7.415, 11.903], [4.29, 6.298, 12.054], [1.427, 6.317, 12.165], [0.834, 9.505, 13.39], [2.609, 3.589, 13.43], [5.744, 3.573, 13.544], [4.407, 9.424, 13.495], [5.76, 0.463, 13.98], [4.358, 5.882, 14.12], [1.063, 5.849, 14.172], [2.551, 0.266, 13.985], [1.01, 2.618, 15.279], [2.647, 8.236, 15.215], [4.16, 2.592, 15.287], [5.922, 8.192, 15.197], [0.931, 10.491, 15.953], [2.694, 4.784, 16.064], [4.28, 10.446, 15.952], [5.824, 4.675, 16.126], [1.017, 6.645, 17.307], [2.606, 1.027, 17.346], [4.264, 6.668, 17.315], [5.845, 1.075, 17.361], [1.011, 3.546, 18.273], [2.619, 9.198, 18.101], [4.233, 3.552, 18.28], [5.859, 9.229, 18.106], [1.016, 11.071, 19.49], [2.606, 5.383, 19.584], [4.227, 11.066, 19.504], [5.875, 5.356, 19.596], [0.966, 7.626, 20.111], [2.63, 1.992, 20.376], [4.26, 7.624, 20.149], [5.856, 1.972, 20.399]]}, "structure_relaxed_in_r2scan": {"lattice_angstrom": [[6.478, 0.0, 0.0], [0.0, 11.219, 0.0], [2.831, 1.139, 36.41]], "species": ["Hf", "Hf", "Hf", "Hf", "Cu", "Cu", "Cu", "Cu", "O", "O", "Hf", "O", "Zn", "Hf", "Hf", "Hf", "O", "O", "Hf", "Hf", "O", "O", "O", "O", "Zn", "Hf", "Zn", "Zn", "Zn", "Zn", "Zn", "Zn", "O", "O", "O", "O", "O", "O", "O", "O", "Zn", "Zn", "Zn", "Zn", "Zn", "Zn", "Zn", "Zn", "O", "O", "O", "O", "O", "O", "O", "O", "Zn", "Zn", "Zn", "Zn", "Zn", "Zn", "Zn", "Zn", "O", "O", "O", "O", "O", "O", "O", "O", "Zn", "Zn", "Zn", "Zn", "Zn", "Zn", "Zn", "Zn", "O", "O", "O", "O", "O", "O", "O", "O", "Zn", "Zn", "Zn", "Zn", "Zn", "Zn", "Zn", "Zn", "O", "O", "O", "O", "O", "O", "O", "O", "Zn", "Zn", "Zn", "Zn", "Zn", "Zn", "Zn", "Zn", "O", "O", "O", "O", "O", "O", "O", "O", "Zn", "Zn", "Zn", "Zn", "Zn", "Zn", "Zn", "Zn", "Zn", "Zn", "Zn", "Zn", "Zn", "Zn", "Zn", "O", "O", "O", "Zn", "O", "Hf", "O", "O", "O", "O", "Hf", "Hf", "O", "O", "O", "O", "O", "Hf", "O", "Hf", "O", "Hf", "Hf", "Hf", "Hf", "O", "O", "Cu", "Cu", "Cu", "Cu", "Hf", "Hf", "Hf", "Hf", "Hf", "Hf", "Hf", "Hf", "Cu", "Cu", "Cu", "Cu", "Hf", "Hf", "Hf", "Hf", "Hf", "Hf", "Hf", "Hf", "Cu", "Cu", "Cu", "Cu", "Hf", "Hf", "Hf", "Hf"], "cartesian_positions_angstrom": [[6.365, 8.888, -15.068], [3.16, 9.016, -15.006], [1.534, 3.3, -14.881], [4.773, 3.293, -14.854], [6.359, 5.751, -14.505], [3.118, 5.649, -14.533], [4.848, 11.174, -14.316], [1.442, 11.11, -14.309], [3.147, 8.575, -13.014], [4.724, 2.895, -12.72], [1.479, 7.528, -12.671], [1.616, 3.022, -12.74], [6.239, 9.973, -12.669], [4.772, 7.482, -12.625], [6.446, 1.494, -12.689], [3.118, 1.255, -12.49], [1.602, 5.529, -12.904], [4.78, 5.466, -12.935], [-0.037, 4.418, -12.021], [3.184, 4.352, -12.006], [1.368, 1.005, -11.226], [3.432, 10.912, -11.11], [1.592, 8.336, -10.751], [4.798, 8.131, -10.703], [5.15, 10.182, -10.42], [1.65, 10.332, -10.458], [6.413, 6.939, -10.18], [-0.009, 2.539, -9.996], [3.198, 6.915, -10.16], [3.244, 2.579, -9.931], [4.853, 4.689, -9.816], [1.583, 4.735, -9.815], [1.638, 10.318, -8.428], [4.868, 10.268, -8.356], [6.47, 7.439, -8.236], [0.019, 1.885, -8.15], [3.238, 1.888, -8.12], [3.212, 7.442, -8.221], [4.847, 4.681, -7.88], [1.608, 4.686, -7.872], [6.436, 11.202, -7.626], [3.309, 11.201, -7.613], [4.843, 8.412, -7.663], [1.601, 8.385, -7.623], [1.617, 2.778, -7.397], [4.876, 2.77, -7.411], [-0.012, 5.672, -7.37], [3.228, 5.669, -7.369], [0.003, -0.026, -5.643], [3.242, 11.194, -5.634], [1.62, 2.777, -5.46], [6.473, 5.641, -5.43], [4.863, 2.774, -5.472], [3.236, 5.64, -5.429], [1.612, 8.438, -5.638], [4.854, 8.426, -5.64], [4.862, 10.27, -4.929], [1.621, 10.284, -4.924], [6.48, 1.814, -4.885], [4.854, 4.667, -4.879], [3.242, 1.818, -4.886], [1.615, 4.672, -4.878], [6.468, 7.536, -4.904], [3.238, 7.537, -4.905], [4.858, 10.284, -2.929], [1.619, 10.284, -2.929], [6.478, 1.87, -2.929], [4.858, 4.675, -2.929], [3.239, 1.87, -2.929], [1.619, 4.675, -2.929], [6.478, 7.48, -2.929], [3.239, 7.48, -2.929], [0.0, 0.0, -2.296], [3.239, 11.219, -2.296], [1.619, 2.805, -2.296], [6.478, 5.61, -2.296], [4.858, 2.805, -2.296], [3.239, 5.61, -2.296], [1.619, 8.415, -2.296], [4.858, 8.415, -2.296], [0.0, 0.0, -0.316], [3.239, 11.219, -0.316], [1.619, 2.805, -0.316], [6.478, 5.61, -0.316], [4.858, 2.805, -0.316], [3.239, 5.61, -0.316], [1.619, 8.415, -0.316], [4.858, 8.415, -0.316], [4.858, 10.284, 0.316], [1.619, 10.284, 0.316], [6.478, 1.87, 0.316], [4.858, 4.675, 0.316], [3.239, 1.87, 0.316], [1.619, 4.675, 0.316], [6.478, 7.48, 0.316], [3.239, 7.48, 0.316], [4.858, 10.284, 2.296], [1.619, 10.284, 2.296], [6.478, 1.87, 2.296], [4.858, 4.675, 2.296], [3.239, 1.87, 2.296], [1.619, 4.675, 2.296], [6.478, 7.48, 2.296], [3.239, 7.48, 2.296], [0.0, 0.0, 2.929], [3.239, 11.219, 2.929], [1.619, 2.805, 2.929], [6.478, 5.61, 2.929], [4.858, 2.805, 2.929], [3.239, 5.61, 2.929], [1.619, 8.415, 2.929], [4.858, 8.415, 2.929], [-0.069, 0.028, 4.884], [3.075, 11.201, 4.94], [1.726, 2.835, 4.891], [6.501, 5.568, 4.905], [4.932, 2.743, 4.9], [3.4, 5.649, 4.875], [1.556, 8.364, 4.924], [4.853, 8.471, 4.925], [4.741, 10.368, 5.397], [1.461, 10.209, 5.597], [6.602, 1.909, 5.527], [4.943, 4.58, 5.723], [3.292, 1.883, 5.615], [1.728, 4.744, 5.552], [6.43, 7.38, 5.61], [3.232, 7.473, 5.564], [5.881, 9.42, 7.43], [3.03, 4.629, 7.614], [5.252, 2.883, 7.946], [7.016, 4.712, 7.891], [7.259, 11.23, 7.983], [4.13, 11.028, 8.188], [2.156, 2.547, 8.431], [6.971, 1.814, 7.512], [3.741, 1.6, 7.552], [3.112, 7.716, 7.502], [2.303, 9.327, 8.115], [5.902, 7.544, 7.567], [4.44, 7.345, 8.964], [3.92, 5.387, 9.237], [2.613, 7.305, 10.124], [6.876, 0.283, 10.051], [6.22, 6.4, 10.222], [1.89, 5.41, 10.317], [2.246, 10.818, 10.74], [0.561, 4.161, 11.336], [4.149, 11.404, 10.251], [2.273, 1.746, 10.376], [5.256, 2.738, 10.198], [4.792, 8.629, 10.627], [5.115, 4.744, 10.851], [1.038, 9.142, 11.276], [5.606, 10.459, 11.203], [3.187, 4.083, 11.36], [0.488, 2.14, 11.279], [3.901, 2.015, 11.629], [2.908, 7.975, 12.077], [6.187, 7.592, 11.965], [4.393, 6.408, 12.1], [1.452, 6.446, 12.2], [0.942, 9.764, 13.371], [2.586, 3.734, 13.344], [5.96, 3.749, 13.39], [4.455, 9.725, 13.459], [5.906, 0.759, 13.928], [4.44, 6.087, 14.181], [1.211, 6.096, 14.257], [2.665, 0.525, 14.061], [1.123, 2.907, 15.31], [2.766, 8.498, 15.209], [4.286, 2.875, 15.182], [6.016, 8.457, 15.169], [0.964, 10.722, 15.882], [2.85, 4.978, 16.132], [4.469, 10.698, 15.883], [5.945, 4.902, 16.128], [1.153, 6.937, 17.293], [2.741, 1.303, 17.274], [4.407, 6.946, 17.295], [5.951, 1.35, 17.3], [1.124, 3.803, 18.267], [2.727, 9.451, 18.094], [4.365, 3.779, 18.231], [5.969, 9.475, 18.08], [1.165, 11.32, 19.491], [2.765, 5.629, 19.592], [4.312, 11.296, 19.515], [5.959, 5.616, 19.583], [1.085, 7.852, 20.093], [2.746, 2.222, 20.277], [4.36, 7.891, 20.115], [5.983, 2.173, 20.347]]}}], "notes_on_the_results": {"notes": ["in cell 1 one or more of the contact's atoms have at least four O neighbours, as in their oxide, which the mixed layer's thickness can miss; the barrier is that of this reacted interface", "in cell 1 the two interfaces together hold much more O than the semiconductor's formula gives, as the search could add and remove atoms; a real contact with less O to draw on could have another barrier", "at electron barriers under 0.37 eV the Fermi level is inside r²SCAN's own conduction band, whose electrons may hold the barrier up", "in its cell the two crystals have mixed, so the interface isn't abrupt: the barrier there is that of the mixed layer found, and not of the contact's own crystal and face, and the interface energy includes the heat of that reaction, as far as this thin cell and short search let it go", "the search could add or remove atoms at the chemical potentials given, as if from a reservoir, and the interface energy includes what that gained; had the two crystals been their only source, with pure elements left over, the same cells would give −2.67 J/m², or less if those elements reacted in turn"]}, "run_times": ["structure search with the learned potential PET-MAD (194 atoms): 836 s on 16 vCPUs (AMD EPYC).", "r²SCAN relaxation in our DFT code (194 atoms): 1,534 s on 16 vCPUs (Intel Xeon).", "r²SCAN single point in our DFT code (194 atoms): 1,970 s on 16 vCPUs (Intel Xeon)."]}